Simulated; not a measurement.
{"formula": "Nd2AuP2O", "space_group": "C2/m", "property": "surface energy and work function", "of": {"face": "(4 0 -3)", "termination": "P, with O at 0.19 Å beneath it as cut"}, "method": {"name": "r²SCAN on a slab", "program": "our DFT code", "known_error": "In our r²SCAN tests, work functions were 0.2 eV too low on average and up to 0.7 (37 faces of 16 crystals), and five elements' mean surface energies within 21% of measurement; compounds' are untested."}, "notes": ["The surface stress is rough: in our test on one face of a metal, it went from 0.8 to 1.9 N/m with the mesh and the thickness.", "The cut breaks 10.5 Nd–P (2.98 to 3.22 Å), 5.3 Nd–Au (3.27 Å), 2.6 Au–P (2.46 Å) and 2.6 Nd–O (2.38 Å) bonds per nm², for the two new faces together.", "The slab is bare and stoichiometric. A learned potential (PET-OMat) chose its cut and starting positions, from which r²SCAN relaxed it. A reconstruction may have been missed, and no other thickness was tried.", "The values leave out spin–orbit coupling.", "The remaining notes are on the crystal's structure and ground state.", "Nd is calculated as trivalent, with its 4f electrons held in the core, so their moment and levels are left out. Its PAW file is pslibrary's, regenerated with an added f projector that was set by agreement with VASP.", "The ground state's values with spin–orbit coupling are our DFT code's without it, plus the changes that VASP finds in r²SCAN, since our DFT code can't add it with our PAW files that hold 4f electrons in the core."], "caution": "The crystal's structure or ground state is in some doubt; see the notes after the results.", "values": {"surface_energy_J_per_m2": 0.77, "work_function_eV": 3.66, "tensile_surface_stress_averaged_over_directions_N_per_m": 1.1, "outer_atoms_move_out_from_slab_middle_A": {"P": -0.17}}, "structure": {"cell": {"a": 15.27, "b": 4.225, "c": 9.926, "beta": 130.83}, "sites": [["Nd", "4i", 0.1326, 0, 0.3132], ["Nd", "4i", 0.1751, 0, 0.7327], ["Au", "4i", 0.4133, 0, 0.1266], ["P", "4i", 0.1456, 0, 0.0261], ["P", "4i", 0.4506, 0, 0.5459], ["O", "4i", 0.2792, 0, 0.631]], "relaxed_in": "r²SCAN", "starting_structure": "a measured one from the Crystallography Open Database", "slab": {"atoms": 48, "thickness_A": 12.7, "surface_cell": {"a": 4.22, "b": 18.13, "gamma": 83.3}}}, "ground_state": {"method": "r²SCAN", "program": "our DFT code", "energy_above_hull_meV_per_atom": 0, "magnetic_order_without_4f_moments": "none"}, "notes_on_the_results": {"notes": ["The remaining notes are on the crystal's structure and ground state.", "The ground state's bands, in r²SCAN, touch or overlap only slightly, and that functional can close a real gap."]}, "run_times": {"this_property": ["The learned potential PET-OMat, first guess at the structure, which DFT may not use (12 atoms): 11 s on 4 vCPUs (AMD EPYC).", "The learned potential PET-OMat, screening and relaxations of candidate slabs, 3 runs (at most 112 atoms): from 38 s (1 face) to 4.8 min (14 faces) on 16 vCPUs (AMD EPYC), summing to 6.7 min.", "Our DFT code, r²SCAN relaxation in a fixed cell, 4 runs (cell with vacuum): from 42 s (24 atoms, 45 k-points, 7 steps) to 77 s (60 atoms, 16 k-points, 6 steps) on 16 vCPUs, summing to 4.2 min.", "Our DFT code, r²SCAN single point, 7 runs: from 34 s (12 atoms, 819 k-points) to 2.2 min (24 atoms, 91 k-points, cell with vacuum) on 16 vCPUs (AMD EPYC), summing to 8.3 min.", "Our DFT code, r²SCAN single point with band energies (60 atoms, 30 k-points, bands at 14 k-points, cell with vacuum): 1.9 min on 16 vCPUs (AMD EPYC).", "Together these used 5.6 vCPU-hours.", "These runs were for 4 cuts of its faces together."]}}